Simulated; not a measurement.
{"formula": "SrLa2Zn3", "space_group": "P4/mmm", "property": "relaxed structure and formation energy", "method": {"name": "r²SCAN", "program": "dft", "known_error": "On alloys and other crystals with few anions or none in our tests, it missed measured formation enthalpies by 0.05 eV per atom and volumes by 1.5% on average. Its competing phases and elements may have used any of our builds. Put on one zero, their energies agreed within 0.13 meV per atom in nine of ten, but about one magnetic run in fifty ended in another state."}, "notes": ["A learned potential took the relaxation's first steps, and DFT finished it. No distortion of lower symmetry was looked for, except any that an order of spins or orbitals brings, so the crystal may be unstable against one.", "The hull is built from a list of measured and predicted phases of these elements, in the same method. Most of those were relaxed by a learned potential and then loosely by DFT, which in a few left the potential's cell as it was.", "The states at the Fermi level are averaged over about 0.1 eV.", "A label such as Zn1 counts that element's sites, in the structure's order.", "The formation energy is relative to fcc Sr (ferromagnetic in r²SCAN, unlike the real metal; the moments lower that metal by about 8 meV per Sr atom), double hcp La and hcp Zn.", "Our list of phases has no other structure of this formula, so none was compared."], "values": {"formation_energy_eV_per_atom": -0.283, "energy_above_hull_meV_per_atom": 27, "cohesive_energy_eV_per_atom": 2.63, "band_gap_eV": 0.0, "states_at_fermi_level_per_eV_per_atom": 0.72, "unenhanced_sommerfeld_coefficient_mJ_per_K2_per_mol_of_atoms": 1.7, "density_g_per_cm3": 5.68, "volume_Å3_per_atom": 27.37, "magnetic_order": "none", "dimensions_of_bonding": 3, "is_polar": false, "nearest_neighbours_Å": {"La–Zn": 3.22, "Sr–Zn": 3.4}, "neighbours": {"Sr": "8 Zn at 3.40 Å, 4 Sr at 3.80 Å and 2 La at 3.86 Å", "La": "8 Zn (4 at 3.22 and 4 at 3.25 Å), 5 La (1 at 3.65 and 4 at 3.80 Å) and 1 Sr at 3.86 Å", "Zn1": "8 La at 3.25 Å", "Zn2": "4 La at 3.22 Å and 4 Sr at 3.40 Å"}, "shortest_distances_of_other_pairs_Å": {"Zn–Zn": 3.6}, "lowest_mixture_of_other_formulas": [{"formula": "LaZn2", "space_group": "Imma", "share_of_atoms": 0.5, "formation_energy_eV_per_atom": -0.4, "structure_is_from": "the Materials Project"}, {"formula": "LaZn", "space_group": "Pm-3m", "share_of_atoms": 0.333, "formation_energy_eV_per_atom": -0.329, "structure_is_from": "the Materials Project"}, {"formula": "Sr", "share_of_atoms": 0.167}], "energy_above_that_mixture_meV_per_atom": 27}, "structure": {"cell": {"a": 3.8, "c": 11.368}, "sites": [["Sr", "1a", 0, 0, 0], ["La", "2g", 0, 0, 0.3393], ["Zn", "1d", 0.5, 0.5, 0.5], ["Zn", "2h", 0.5, 0.5, 0.1832]], "relaxed_in": "r²SCAN", "before_relaxation": {"source": "a calculated one from the Alexandria database", "space_group": "P4/mmm", "cell": {"a": 3.812, "c": 11.432}, "sites": [["Sr", "1a", 0, 0, 0], ["La", "2g", 0, 0, 0.3398], ["Zn", "1d", 0.5, 0.5, 0.5], ["Zn", "2h", 0.5, 0.5, 0.1835]]}}, "notes_on_the_results": {"notes": ["The relaxed crystal is itself among the listed phases, one from Alexandria.", "No lower state came from starting with parallel or opposed spins."]}, "run_times": {"relaxation_and_ground_state": ["The learned potential PET-MAD, first guess at the structure, which DFT may not use (6 atoms): 13 s on 4 vCPUs (AMD EPYC).", "r²SCAN single point, 11 runs: from 7 s (6 atoms, 300 k-points, light settings) to 25 s (12 atoms, 144 k-points, spin-polarised, light settings) on 4 vCPUs (AMD EPYC), summing to 2.8 min.", "r²SCAN single point (12 atoms, 144 k-points, spin-polarised, light settings): 12 s on 16 vCPUs (AMD EPYC).", "r²SCAN relaxation (6 atoms, 256 k-points, 5 steps): 18 s on 4 vCPUs (AMD EPYC).", "r²SCAN single point with band energies (6 atoms, 300 k-points, bands at 126 k-points): 14 s on 4 vCPUs (AMD EPYC).", "Together these used 17 vCPU-minutes."]}}